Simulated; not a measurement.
{"formula": "C4H8BF4LiO", "space_group": "P2_1/c", "property": "refractive index and optical absorption", "method": {"name": "r²SCAN+rVV10 by independent particles, moved to HSE06's gap, without excitons, local fields, phonons or spin–orbit coupling", "program": "dft", "known_error": "In our tests on 54 crystals with direct gaps over 1.2 eV, it missed the refractive index measured below the gap by 3% on average, while Abbe numbers were about a quarter too high, and absorption near the edge was often only half the measured."}, "notes": ["Local fields would lower the index and the absorption most for light polarised perpendicular to its layers. In our tests on four layered semiconductors, that index less the one within the layers was 0.2 to 0.6 too high, so a large birefringence may be half the real one, and a small one many times too small or of the wrong sign.", "The onsets share the error of HSE06's gap. In our tests on 19 crystals other than halides to which it gave over 6 eV, HSE06 missed the measured gap, mostly an edge of absorption, by 0.65 eV on average, and was usually too narrow.", "The remaining notes are on the crystal's structure and ground state.", "The gap in r²SCAN+rVV10 is typically 20 to 30% too narrow, by our tests."], "caution": "The crystal's structure or ground state is in some doubt; see the notes after the results.", "structure": {"cell": {"a": 8.359, "b": 8.976, "c": 9.635, "beta": 110.21}, "sites": [["Li", "4e", 0.0401, 0.1616, 0.3565], ["H", "4e", 0.1587, 0.0329, 0.8827], ["H", "4e", 0.3812, 0.0679, 0.9296], ["H", "4e", 0.2412, 0.1532, 0.663], ["H", "4e", 0.1884, 0.4887, 0.6425], ["H", "4e", 0.4267, 0.1274, 0.6142], ["H", "4e", 0.3744, 0.5809, 0.641], ["H", "4e", 0.409, 0.1588, 0.3241], ["H", "4e", 0.4539, 0.6442, 0.2798], ["B", "4e", 0.1515, 0.6779, 0.9299], ["C", "4e", 0.2706, 0.0818, 0.965], ["C", "4e", 0.3325, 0.2082, 0.6218], ["C", "4e", 0.3075, 0.0255, 0.121], ["C", "4e", 0.4131, 0.1539, 0.2124], ["O", "4e", 0.2377, 0.2385, 0.9734], ["F", "4e", 0.0364, 0.7152, 0.3411], ["F", "4e", 0.0966, 0.5368, 0.866], ["F", "4e", 0.1387, 0.6803, 0.0718], ["F", "4e", 0.3142, 0.707, 0.9362]], "relaxed_in": "r²SCAN+rVV10", "starting_structure": "one from the Crystallography Open Database, whose cell is measured, but whose atoms' places may be assumed or poorly refined"}, "values": {"refractive_index_at_long_wavelengths": 1.45, "electronic_permittivity": 2.1, "refractive_index_at_589_nm": 1.46, "refractive_index_at_589_nm_by_polarisation": {"at 12° from a": 1.45, "at 32° from c": 1.46, "along b": 1.47}, "birefringence_at_long_wavelengths": 0.019, "birefringence_at_589_nm": 0.02, "abbe_number": 91, "onset_of_direct_absorption_at_1_per_μm_eV": 8.1, "onset_above_band_gap_eV": 0.54, "onset_of_direct_absorption_at_10_per_μm_eV": 9.82, "direct_absorption_at_589_nm_per_μm": 0, "efficiency_of_an_ideal_solar_cell_0.5_μm_thick_by_direct_absorption_percent": 0.0}, "ground_state": {"method": "r²SCAN+rVV10", "program": "dft", "energy_above_hull_meV_per_atom": 101, "magnetic_order": "none"}, "notes_on_the_results": {"notes": ["Every transition is moved up by 1.28 eV, which makes the least direct gap 7.56 eV, as in HSE06. That is also its band gap.", "The transition across r²SCAN+rVV10's least direct gap, at Γ, is weak: its Kane energy 2|p|²/m is 0.13 eV, as a mean over polarisations. The first transition at that point whose mean Kane energy is 1 eV or more lies 2.26 eV higher.", "Direct absorption that is under 1 per μm, but can still matter in a thick piece, begins at the least direct gap of 7.56 eV.", "Some polarisation reaches 1 per μm at 7.63 eV, and at 8.53 eV all of them do, a spread of 0.90 eV. The first polarisation lies at 39° from a and the last along b, 90° apart.", "Up to 15 eV, the mean ε₂, smoothed by 0.1 eV, has a peak of 2.5 at 13.6 eV.", "The remaining notes are on the crystal's structure and ground state.", "The crystal's relaxation moved far from the starting structure.", "Its volume ends 9% smaller and its cell's a ends 7% shorter than in the measured structure from which it began. The calculation leaves out thermal and zero-point expansion."]}, "run_times": {"this_property": ["HSE06 single point with band energies (76 atoms, 12 k-points, bands at 6 k-points): 25 s on 32 vCPUs (AMD EPYC).", "r²SCAN+rVV10 single point with independent-particle optics (76 atoms, 24 k-points, 310 bands, k·p interpolation between the k-points): 56 s on 16 vCPUs (AMD EPYC).", "r²SCAN+rVV10 single point with independent-particle optics (76 atoms, 24 k-points, 1 k-point for the optics, 127 empty bands): 37 s on 16 vCPUs (AMD EPYC).", "Together these used 38 vCPU-minutes."]}}